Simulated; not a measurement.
{"formula": "MgZn4S5", "space_group": "P3m1", "property": "spontaneous polarisation and its reversal", "method": {"name": "r²SCAN, by the Berry phase along a path from a relaxed non-polar structure, at 0 K", "program": "The DFT code, with our own scripts for that structure, the path, the branch and the barrier", "known_error": "In our tests on 22 ferroelectric phases, the polarisation at 0 K was typically 28% from the one measured at finite temperature and usually too high, by half or more in all five with barriers under 5 meV per atom. At worst it was 6.6 times the measured one in SrBi₂Ta₂O₉ and 3.5 times in Sn₂P₂S₆, or 1.9 and 2.3 times other published values, which we took up only after seeing those misses. No measurement tests the barrier or the field."}, "notes": ["The polarisation is the change from the reference, a non-polar structure halfway to the reversed crystal, on the one branch that the Berry phase follows over 6 points of a path from there to the crystal, which are interpolated and not relaxed. It is the charge that this route carries, and one that moves other atoms, or turns whole molecules, can give another size or the opposite sign.", "The reference was relaxed with its symmetry held, and is given with its own axes, origin and order of sites.", "The shifts of the crystal's sites run from the reference to the crystal, and are measured from the mean of the S atoms.", "The reference is the top of the path. Another route could be easier.", "The ideal field comes from the path's steepest slope of the energy against the polarisation, with the whole crystal turning over at once. Real crystals switch at far lower fields, by moving the walls between domains, if they don't break down first.", "Of three far references that were found, DFT was given only the one that a learned potential, PET-OMat, chose after relaxing each itself. No value here is the potential's.", "The remaining notes are on the crystal's structure and ground state.", "The gap in r²SCAN is typically 20 to 30% too narrow, by our tests."], "caution": "Some of these results are doubtful; see the notes after them.", "structure": {"cell": {"a": 3.844, "c": 31.549}, "sites": [["Mg", "1a", 0, 0, 0], ["Mg", "1a", 0, 0, 0.2048], ["Zn", "1a", 0, 0, 0.4055], ["Zn", "1a", 0, 0, 0.6023], ["Zn", "1a", 0, 0, 0.7991], ["Zn", "1b", "1/3", "2/3", 0.1022], ["Zn", "1b", "1/3", "2/3", 0.3071], ["Zn", "1b", "1/3", "2/3", 0.5039], ["Zn", "1b", "1/3", "2/3", 0.7007], ["Zn", "1b", "1/3", "2/3", 0.8974], ["S", "1a", 0, 0, 0.1269], ["S", "1a", 0, 0, 0.3313], ["S", "1a", 0, 0, 0.5281], ["S", "1a", 0, 0, 0.725], ["S", "1a", 0, 0, 0.9221], ["S", "1b", "1/3", "2/3", 0.0283], ["S", "1b", "1/3", "2/3", 0.2331], ["S", "1b", "1/3", "2/3", 0.4297], ["S", "1b", "1/3", "2/3", 0.6266], ["S", "1b", "1/3", "2/3", 0.8233]], "relaxed_in": "r²SCAN", "starting_structure": "a calculated one from the Alexandria database"}, "values": {"spontaneous_polarisation_μC_per_cm2": 62.5, "switching_barrier_upper_bound_meV_per_atom": 154, "polar_well_depth_upper_bound_meV_per_atom": 154, "ideal_switching_field_upper_bound_MV_per_cm": 48.0, "its_components_along_the_axes_μC_per_cm2": {"c": -62.5}, "quanta_between_branches_μC_per_cm2": {"c": 125}, "shifts_along_the_polarisation_Å": {"Mg1": 0.6, "Mg2": 0.98, "Zn1": 1.1, "Zn2": 0.79, "Zn3": 0.48, "Zn4": 0.8, "Zn5": 0.11, "Zn6": 0.39, "Zn7": 1.2, "Zn8": 1.48, "S1": 0.02, "S2": -0.25, "S3": -0.05, "S4": 0.11, "S5": 0.29, "S6": 0.05, "S7": -0.25, "S8": -0.02, "S9": 0.03, "S10": 0.08}, "reference_band_gap_eV": 2.12, "reference_energy_above_the_crystal_meV_per_atom": 154, "reference_structure": {"space_group": "P-6m2", "cell": {"a": 3.982, "c": 30.037}, "sites": [["Mg", "2g", 0, 0, 0.3915], ["Zn", "1a", 0, 0, 0], ["Zn", "1d", "1/3", "2/3", 0.5], ["Zn", "2g", 0, 0, 0.187], ["Zn", "2h", "1/3", "2/3", 0.1113], ["Zn", "2h", "1/3", "2/3", 0.3169], ["S", "1b", 0, 0, 0.5], ["S", "1c", "1/3", "2/3", 0], ["S", "2g", 0, 0, 0.101], ["S", "2g", 0, 0, 0.3039], ["S", "2h", "1/3", "2/3", 0.1983], ["S", "2h", "1/3", "2/3", 0.4024]]}}, "ground_state": {"method": "r²SCAN", "program": "dft", "energy_above_hull_meV_per_atom": 18, "magnetic_order": "none"}, "notes_on_the_results": {"notes": ["The path has a gap at every point that was calculated.", "The search went on to far references, which take a large shear, or a shift of over 1.2 Å for some atom or 0.56 Å as a root mean square. Their paths' values are printed only for comparison, since a real crystal may well not switch by so long a route.", "A far one, in space group P4/mmm, lies 237 meV per atom above the crystal. It gives no firm polarisation, since it has no gap, or one under 0.15 eV, in r²SCAN (whose gaps are usually too narrow). Followed across the little gap that is left, its path gives a polarisation of 62.5 μC/cm² along −c and a barrier of at most 276 meV per atom, which are too unsure to be given as values."]}, "run_times": {"this_property": ["r²SCAN relaxation (20 atoms, 36 k-points, 11 steps): 39 s on 4 vCPUs (Intel Xeon).", "r²SCAN relaxation, 3 runs (20 atoms): from 12 s (128 k-points, 4 steps) to 14 s (36 k-points, 11 steps) on 16 vCPUs, summing to 40 s.", "r²SCAN single point with band energies, 3 runs (20 atoms): from 6 s (128 k-points, bands at 19 k-points) to 22 s (128 k-points, bands at 97 k-points) on 16 vCPUs (AMD EPYC), summing to 43 s.", "r²SCAN single point with band energies (20 atoms, 36 k-points, bands at 13 k-points): 25 s on 4 vCPUs (AMD EPYC).", "r²SCAN single point with Berry-phase polarisation, 7 runs (20 atoms, 98 k-points): 66 s to 1.9 min each on 4 vCPUs (AMD EPYC), summing to 12 min.", "r²SCAN single point with Berry-phase polarisation, 10 runs (20 atoms, 98 k-points): 45 to 62 s each on 16 vCPUs, summing to 8.6 min.", "The learned potential PET-OMat, screening of polarisation-switching paths (20 atoms, 3 paths): 19 s on 4 vCPUs (AMD EPYC).", "r²SCAN single point (20 atoms, 256 k-points): 8 s on 16 vCPUs (AMD EPYC).", "Together these used 3.6 vCPU-hours."]}}